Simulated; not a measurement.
{"formula": "AgScCr2O8", "space_group": "I-4m2", "property": "second-order optical susceptibility", "method": {"name": "r²SCAN perturbation theory to third order, for the electrons at low frequency with the ions held", "program": "The DFT code, with our own scripts for the figures over directions", "known_error": "In our tests on CdTe, ZnGeP₂, GaAs and ZnO, whose gaps in r²SCAN are under 1.5 eV, the largest entries were 1.2, 1.2, 1.35 and 3.2 times those measured with infrared light (ZnO's by Zu et al., arXiv:2304.14532), and a smaller entry was far rougher."}, "notes": ["The response has local fields but no excitons, and keeps r²SCAN's own gap, which is about 0.8 eV on its k-mesh, though a mesh can miss the band edges.", "d is half of χ⁽²⁾, in Voigt's notation with x, y and z along a, b and c. Symmetry, and Kleinman's at low frequency, gives the entries that aren't listed, and all change sign in the inverted crystal.", "A powder's d is Kurtz and Perry's root mean square over orientations, which ignores phase matching. The largest d is a size, without its sign."], "structure": {"cell": {"a": 6.974, "c": 6.085}, "sites": [["Ag", "2a", 0, 0, 0], ["Sc", "2c", 0, 0.5, 0.25], ["Cr", "2b", 0, 0, 0.5], ["Cr", "2d", 0, 0.5, 0.75], ["O", "8i", 0.1965, 0, 0.6505], ["O", "8i", 0.3209, 0, 0.0729]], "relaxed_in": "r²SCAN", "starting_structure": "a calculated one from the Alexandria database"}, "values": {"powder_d_pm_per_V": 55.9, "largest_d_with_pump_and_harmonic_polarised_alike_pm_per_V": 76.3, "light_polarised_for_that_d": "at θ = 55° from z and φ = 0° from x", "d_pm_per_V": {"d31": -66.1}, "refractive_indices_for_light_polarised": {"across c": 2.37, "along c": 2.471}, "miller_ratio_pm_per_V": 0.512}, "ground_state": {"method": "r²SCAN", "program": "dft", "energy_above_hull_meV_per_atom": 35, "magnetic_order": "none"}, "notes_on_the_results": {"notes": ["Miller's ratio is the powder's d over the cube of the mean linear susceptibility. The run bounds its own numerical error at 0.02 pm/V in an entry of d.", "The remaining notes are on the crystal's structure and ground state.", "At its size, the gap in r²SCAN is typically 20 to 40% too narrow, by our tests, and can be under half the real one."]}, "run_times": {"this_property": ["r²SCAN DFPT Raman tensors and χ⁽²⁾ with their ground state (12 atoms, 4×4×4 k-mesh, 5×5×5 k-mesh for the density and further k-points of its own for the field's response): 2.2 min on 16 vCPUs (Intel Xeon)."]}}